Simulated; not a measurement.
{"formula": "C7H13EuN2O12", "space_group": "P-1", "property": "magnetic ground state among collinear orders", "method": {"name": "r²SCAN+rVV10", "program": "dft", "known_error": "On compounds whose moments are Eu's in our tests, it told rightly whether a magnet has a net moment or is an antiferromagnet in 40 of 65, gave a net moment to 25 of the 51 antiferromagnets, and gave moments to all 6 that have no magnetic order. Its competing phases and elements may have used any of our builds. Put on one zero, their energies agreed within 0.13 meV per atom in nine of ten, but about one magnetic run in fifty ended in another state."}, "notes": ["The moments are spins alone, and a site's is that within a sphere whose radius is about 0.4 of its atom's shortest bond.", "A label such as Eu2 counts that element's sites, in the structure's order.", "r²SCAN puts Eu's filled 4f levels too high, which narrows the gap of a compound of divalent Eu or closes it, and its volume can be 5% too small. It also binds trivalent Eu too weakly, by about 0.6 eV for each Eu atom beyond its usual error, in our test against measurement.", "Beside the open 4f shell of trivalent Ce, Eu or Yb, the gap in r²SCAN+rVV10 usually opens at the 4f levels, and was 4 to 8 times too narrow in our tests on five oxides."], "caution": "Some of these results are doubtful; see the notes after them.", "structure": {"cell": {"a": 9.314, "b": 10.958, "c": 13.433, "alpha": 89.04, "beta": 87.91, "gamma": 67.26}, "sites": [["N", "2i", 0.0965, 0.3509, 0.3708], ["N", "2i", 0.0987, 0.3431, 0.873], ["N", "2i", 0.2202, 0.5711, 0.1138], ["N", "2i", 0.222, 0.5655, 0.6302], ["H", "2i", 0.0712, 0.0235, 0.1183], ["H", "2i", 0.0756, 0.0162, 0.6166], ["H", "2i", 0.107, 0.1523, 0.1159], ["H", "2i", 0.1127, 0.1439, 0.6179], ["H", "2i", 0.177, 0.744, 0.3805], ["H", "2i", 0.1865, 0.7641, 0.6302], ["H", "2i", 0.1884, 0.7316, 0.8762], ["H", "2i", 0.188, 0.7684, 0.112], ["H", "2i", 0.2109, 0.8734, 0.383], ["H", "2i", 0.2233, 0.8601, 0.874], ["H", "2i", 0.3095, 0.9789, 0.1895], ["H", "2i", 0.3116, 0.9657, 0.6874], ["H", "2i", 0.3198, 0.9721, 0.0399], ["H", "2i", 0.3265, 0.9678, 0.5354], ["H", "2i", 0.3763, 0.7037, 0.2874], ["H", "2i", 0.3881, 0.6959, 0.4729], ["H", "2i", 0.3935, 0.5844, 0.7008], ["H", "2i", 0.3978, 0.6757, 0.7878], ["H", "2i", 0.4023, 0.6887, 0.9714], ["H", "2i", 0.4033, 0.9601, 0.2849], ["H", "2i", 0.4062, 0.9492, 0.7821], ["H", "2i", 0.4197, 0.5712, 0.5404], ["H", "2i", 0.4238, 0.5775, 0.0501], ["H", "2i", 0.4413, 0.5657, 0.232], ["H", "2i", 0.4498, 0.9323, 0.9566], ["H", "2i", 0.4646, 0.9241, 0.4569], ["Eu", "2i", 0.3922, 0.2738, 0.3714], ["Eu", "2i", 0.396, 0.2646, 0.8721], ["C", "2i", 0.0079, 0.4792, 0.3716], ["C", "2i", 0.0113, 0.4717, 0.874], ["C", "2i", 0.0308, 0.2632, 0.3715], ["C", "2i", 0.0319, 0.2559, 0.8769], ["C", "2i", 0.0988, 0.5669, 0.3727], ["C", "2i", 0.1036, 0.5581, 0.8679], ["C", "2i", 0.1304, 0.6938, 0.6295], ["C", "2i", 0.1299, 0.6996, 0.1159], ["C", "2i", 0.1411, 0.1209, 0.3726], ["C", "2i", 0.1425, 0.1131, 0.8725], ["C", "2i", 0.1517, 0.4839, 0.1198], ["C", "2i", 0.1548, 0.4772, 0.6284], ["C", "2i", 0.2583, 0.3382, 0.1206], ["C", "2i", 0.26, 0.3316, 0.6232], ["O", "2i", 0.0274, 0.6894, 0.367], ["O", "2i", 0.0328, 0.6811, 0.8672], ["O", "2i", 0.0862, 0.0336, 0.3732], ["O", "2i", 0.0891, 0.025, 0.8712], ["O", "2i", 0.1552, 0.0562, 0.113], ["O", "2i", 0.1602, 0.048, 0.6119], ["O", "2i", 0.2443, 0.5079, 0.3793], ["O", "2i", 0.2497, 0.4985, 0.8633], ["O", "2i", 0.2615, 0.7761, 0.3869], ["O", "2i", 0.274, 0.7631, 0.8787], ["O", "2i", 0.2843, 0.1013, 0.3725], ["O", "2i", 0.285, 0.2822, 0.5379], ["O", "2i", 0.286, 0.0937, 0.8693], ["O", "2i", 0.2867, 0.2785, 0.0394], ["O", "2i", 0.31, 0.2891, 0.203], ["O", "2i", 0.3125, 0.2725, 0.702], ["O", "2i", 0.4064, 0.9057, 0.7197], ["O", "2i", 0.4077, 0.9221, 0.2196], ["O", "2i", 0.4227, 0.9055, 0.0209], ["O", "2i", 0.4302, 0.9007, 0.5202], ["O", "2i", 0.4386, 0.6552, 0.229], ["O", "2i", 0.4615, 0.6369, 0.5213], ["O", "2i", 0.4625, 0.6186, 0.7329], ["O", "2i", 0.4747, 0.633, 0.021]], "relaxed_in": "r²SCAN+rVV10", "starting_structure": "a measured one from the Crystallography Open Database"}, "values": {"magnetic_order": "ferromagnetic", "kind_of_order_is_decided_in_this_method": false, "net_moment_μB_per_formula_unit": 6.0, "magnetisation_T": 0.22, "site_moments_μB": {"Eu2": 5.96, "Eu1": 5.97}, "list_of_orders_from_another_structure_or_filling": [{"order": "spins opposed in half of the Eu–Eu pairs at 6.42 Å, half at 6.97 Å and half at 7.88 Å", "energy_meV_per_magnetic_atom": -3.0}, {"order": "parallel spins", "energy_meV_per_magnetic_atom": 0}, {"order": "spins opposed in all of the Eu–Eu pairs at 6.42 Å, none at 6.97 Å and none at 7.88 Å", "energy_meV_per_magnetic_atom": 0.0}, {"order": "spins opposed in none of the Eu–Eu pairs at 6.42 Å, all at 6.97 Å and none at 7.88 Å", "energy_meV_per_magnetic_atom": 0.0}]}, "ground_state": {"method": "r²SCAN+rVV10", "program": "dft", "energy_above_hull_meV_per_atom": 113}, "notes_on_the_results": {"notes": ["By their coarse meshes of k-points, the list's energies can be several meV off.", "The runs in the list of orders had another structure, spin state or filling of the orbitals than the ground state, so their energies don't measure the coupling of its spins.", "The crystal's relaxation began in space group P2_1/m with 70 atoms in the primitive cell, and didn't keep that symmetry.", "Its Eu has a moment of about 6 μB, which marks it as trivalent, or nearly so. The real trivalent ion has no moment in its ground state, since its orbital moment, which is left out here, cancels its spin. r²SCAN+rVV10 also puts its one empty majority-spin 4f level at or just above the Fermi level, which closes any real gap or makes it far too narrow.", "The magnetic order is undecided, since the lowest states are too close to rank with confidence. One of them has opposed spins and no net moment, and the values are for another.", "This is the lowest state found from nine collinear starts. The list's distances and energies, per Eu, are from rougher runs with fewer k-points, on the structure to which parallel spins first relaxed. With the two compared states relaxed and with the full k-points, the best other state (spins opposed in all of the pairs at 6.42 Å, all at 6.97 Å and all at 7.88 Å) lies 0.2 meV per Eu higher. In the rougher runs, an opposed order at −3.0 meV per Eu has a gap in r²SCAN+rVV10 that is 0.05 eV wider than parallel spins'. The list leaves out further states, from 0.0 up.", "Parallel spins gain 23 meV per Eu by a distortion that changes the crystal's symmetry, to which an opposed order led, and the comparison allows for that. Much of that gain may come from another filling of the f orbitals, and not from the atoms' moves."]}}